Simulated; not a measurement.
{"formula": "Ti2NbS6", "space_group": "C2/m", "property": "one free layer's structure and bands, and the energy to peel it off the crystal", "method": {"name": "r²SCAN+rVV10", "program": "dft", "known_error": "In our tests its exfoliation energies lay within the wide scatter of measurements for three crystals and 35% under the one measurement for a fourth, and of gapless layers only graphene has been compared, whose work function it put 0.3 eV too low."}, "notes": ["The layer's values leave out spin–orbit coupling.", "The shortest contact between the crystal's layers is S–S.", "The layer was relaxed with about 14 Å of vacuum between its images, keeping its symmetry, and wasn't tested for distortions or unstable vibrations. Its cell is converged to about 0.3% by its stress, with any steps made between relaxations in fixed cells.", "The space group and the ground state are the bulk crystal's, as are the sizes of the errors in the later notes, though their warnings about the method hold for the layer too."], "caution": "Some of these results are doubtful; see the notes after them.", "values": {"exfoliation_energy_meV_per_Å2": 19.7, "exfoliation_energy_meV_per_atom": 66, "exfoliation_energy_from_a_better_stacking_meV_per_Å2": 22.5, "layer_band_gap_eV": 0.0, "layer_states_at_fermi_level_per_eV_per_atom": 0.34, "layer_work_function_eV": 5.66, "layer_magnetic_order": "none", "layer_thickness_between_outermost_nuclei_Å": 2.96, "layer_strain_when_freed_percent": 0.0, "layer_spacing_in_the_crystal_Å": 5.97, "shortest_contact_between_layers_Å": 3.59}, "structure": {"free_layer": {"layer_group_in_its_standard_setting": "c2/m11", "cell": {"a": 3.392, "b": 8.991, "gamma": 100.87}, "columns": ["element", "x", "y", "height_Å"], "atoms": [["Ti", 0.332, 0.664, -0.007], ["Ti", 0.668, 0.336, 0.007], ["Nb", 0.0, 0.0, 0.0], ["S", 0.5576, 0.1152, -1.478], ["S", 0.8878, 0.7756, -1.452], ["S", 0.2218, 0.4436, -1.423], ["S", 0.7782, 0.5564, 1.423], ["S", 0.1122, 0.2244, 1.452], ["S", 0.4424, 0.8849, 1.478]], "relaxed_in": "r²SCAN+rVV10"}, "bulk_crystal": {"cell": {"a": 15.266, "b": 3.392, "c": 7.227, "beta": 107.15}, "sites": [["Ti", "4i", 0.3319, 0, 0.6649], ["Nb", "2a", 0, 0, 0], ["S", "4i", 0.1682, 0, 0.0931], ["S", "4i", 0.1669, 0, 0.572], ["S", "4i", 0.4995, 0, 0.7515]], "relaxed_in": "r²SCAN+rVV10", "starting_structure": "a calculated one from the Alexandria database"}}, "ground_state": {"method": "r²SCAN+rVV10", "program": "dft", "energy_above_hull_meV_per_atom": 25, "magnetic_order": "none"}, "notes_on_the_results": {"notes": ["By an estimate from runs of rigid layers, the crystal would gain 2.7 meV/Å² by sliding its layers to another stacking."]}, "run_times": {"this_property": ["r²SCAN+rVV10 single point, 13 runs (9 atoms): from 9 s (112 k-points, cell with vacuum) to 30 s (1,232 k-points) on 16 vCPUs (AMD EPYC), summing to 4.8 min.", "r²SCAN+rVV10 relaxation in a fixed cell, 4 runs (9 atoms, 112 k-points, cell with vacuum): from 12 s to 21 s (both of those: 4 steps) on 16 vCPUs (AMD EPYC), summing to 62 s.", "r²SCAN+rVV10 single point with band energies (9 atoms, 112 k-points, bands at 157 k-points, cell with vacuum): 13 s on 16 vCPUs (AMD EPYC).", "Together these used 97 vCPU-minutes."]}}